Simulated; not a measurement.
{"reaction": "[Zr(C₅H₇O₂)(OH)₃(H₂O)] + C₅H₈O₂ ⇌ [Zr(C₅H₇O₂)₂(OH)₂] + 2 H₂O", "what": "Exchange of hydroxide, oxide or water for C₅H₈O₂, to give Zr(IV) with 2 × acetylacetonate, at a net charge of 0", "ligand": {"name": "acetylacetonate", "as_a_neutral_molecule": "C₅H₈O₂", "SMILES_without_its_movable_protons,_and_with_its_donors_numbered": "CC(=[O:1])[CH-:3]C(C)=[O:2]"}, "about": "An equilibrium in water at 25 °C and infinite dilution, of the sort that decides what wet etches, cleans and polishes dissolve and keep in solution. A complex here has one central atom, and is given in its lowest form found, with whatever number of bound waters that has. Ions and ligands are crossed to fill series, so many of these species would really precipitate, polymerise or react further, or form too slowly to be seen, and none of that is considered.", "series": ["Exchange of hydroxide, oxide or water for C₅H₈O₂, to give M(IV) with 2 × acetylacetonate, at a net charge of 0", "Exchange of hydroxide, oxide or water for L, with a charge of 0, to give Zr(IV) with 2 × L, at a net charge of 0", "Exchange of hydroxide, oxide or water for C₅H₈O₂, to give Zr(IV) with n × acetylacetonate, at a net charge of 0", "Exchange of hydroxide, oxide or water for C₅H₈O₂, to give Zr(IV) with 2 × acetylacetonate, at a net charge of q"], "method": {"solvent": "There are two models of the water, both inside a continuum. The fuller one gives each solute 12 explicit outer waters, beyond any that are bound to its centre. The other has no outer waters. The continuum has no hydrogen bonds, and hydrates small or highly charged ions too weakly, so without outer waters a reaction that neutralises charge is often too favourable by many powers of ten.", "structures": "The learned potential OrbMol-v2, with a cheap continuum and corrections from DFT, searched the number of bound waters, the donors, the protons' places, the shape and the conformation. The lowest forms were then relaxed in B3LYP-D4 by PySCF, in C-PCM water with SMD's radii, with def2-SVP on H to F, def2-TZVP on heavier atoms (less the main groups' f functions), and diffuse functions on N, chalcogens and halogens. They were ranked by their free energy in ωB97M-V, the main method, less 8 kJ/mol for each bound water, which is our estimate of its gain from outer waters. The lowest was given outer waters, as were any close second and any likely form with one or two more bound waters, which may last only among outer ones. The lowest of those was then taken, by that method and the potential's vibrations, or by DFT's own where those were in doubt. It's used in every method. The model with no outer waters uses the form from which that cluster was begun, which needn't be its own lowest. Except under its clusters, a species is described below as it is with no outer waters.", "outer_waters": "The learned potential searched about 250 arrangements of the outer waters on that form, and B3LYP-D4 relaxed the whole of the likeliest cluster in which the solute keeps its protons and ligands. Its vibrations are from one-sided differences of DFT's forces, less the potential's estimate of their anharmonic error. A solute X has the chemical potential of X(H₂O)₁₂, less that of (H₂O)₁₂ at a twelfth of the liquid's concentration. One minimum so stands for the liquid's many arrangements. Bound waters may come off as it relaxes, which leaves more than 12 outer ones, and those further ones are subtracted at water's own chemical potential. The solute's conformation isn't searched again among the waters, so it may keep an inner hydrogen bond that they would really open. A free ligand, or an ion with only water's ligands, usually has the mean of two or three independent searches. Any CCSD(T) value with outer waters is ωB97M-V's, plus what CCSD(T) changes in the reaction without them, in which each proton is for this counted as H₃O⁺ less H₂O. There is none if a species has another form among the waters.", "free_energies": "All methods share the terms for nuclear motion: a rigid rotor with B3LYP-D4's unscaled harmonic vibrations, from differences of its forces, with Grimme's free-rotor entropy for modes under about 100 cm⁻¹. Small imaginary wavenumbers, which waters' nearly free turns often give, count as real. The terms include the spin's multiplicity and the symmetry number, which for a complex and its clusters is that of its donors on the nearest ideal polyhedron, halved if it's chiral and its ligand isn't. A linear complex has the whole molecule's, if that is larger. Other forms, conformers and orbital degeneracy aren't counted. Solutes are at 1 mol/L, and water is the pure liquid.", "stand_ins": "So it searched again, with a closed-shell element standing in for the centre, for the outer waters of [Zr(C₅H₇O₂)(OH)₃(H₂O)], and for the outer waters of [Zr(C₅H₇O₂)₂(OH)₂]. DFT relaxed both results with the real element, and the second was taken if it was clearly lower or a new form.", "open_forms": "Where one of the free ligand's lowest forms was closed by a hydrogen bond from an acidic OH, its open conformers were searched too, and the lowest was also given outer waters, unless it lay far higher.", "energies": "Final energies are single points by PySCF, in the def2-TZVPD basis with density fitting, in SMD's continuum of water at 25 °C, with SMD18's radii for Br and I and at least 2 Å for each metal. Elements past Kr have def2's scalar-relativistic core potentials, and there is no other relativity, no spin–orbit coupling and no counterpoise correction. The second continuum is C-PCM, with 1.2 times the van der Waals radii (1.32 Å for H, and at least 2.4 Å for metals) and no surface tensions. The values in a vacuum are on the same structures. There most ions with two or more negative charges don't bind their last electrons, which only the basis holds in. ", "water": "With outer waters, a water molecule's chemical potential is the step from (H₂O)₁₂ to (H₂O)₁₃, by the means of about 16 searches of each. Without them, it's that of one molecule in the continuum, at 55.34 mol/L.", "properties": "Charges, spins and Wiberg's bond orders are of ωB97M-V's orbitals in SMD, in intrinsic atomic orbitals that are built on the free atoms' Hartree–Fock orbitals. The frontier levels are that calculation's too, where the lowest empty one is often a diffuse state, and the dipole is about the centre of mass.", "tests": "Of 464 species that were searched again with twice the starts, 13 came out over 14 kJ/mol lower with outer waters, which is 2.5 powers of ten in a constant, and 13 as much higher. The largest fall was 25 kJ/mol. Of 925 searches of outer waters on ions that had several, 1 ended over 25 kJ/mol above their middle one, or the lower of two. Such a stray is left out, but wouldn't be noticed in a complex with a ligand, which nearly always has only one. In 189 reactions with no outer waters, ωB97M-V/def2-QZVPPD was 2.9 kJ/mol from the main method on average (4.2% of their free energies' mean size). In 189 reactions with no outer waters, ωB97M-V by Psi4 was 0.9 kJ/mol from the main method on average (1.3% of their free energies' mean size).", "runs": "The runs below include those on rival forms, whose warnings needn't apply to the forms that are used."}, "results": [{"model": "with 12 outer waters", "equation": "[Zr(C₅H₇O₂)(OH)₃(H₂O)] + C₅H₈O₂ ⇌ [Zr(C₅H₇O₂)₂(OH)₂] + 2 H₂O", "known_error": "We found too few measured constants of this sort to check it. As a rough guide, this is the check of our binding constants. Against 553 binding constants that were measured, or follow from measured constants, ωB97M-V's values with 12 outer waters were 2.5 powers of ten off on average (50% of their mean size), with a mean error of +1.8.", "scatter": "Independent searches of one solute's outer waters scatter by about 6 kJ/mol, which here is a standard deviation of about 1.5 in the value.", "log₁₀ K of exchange": {"ωB97M-V": 3.4, "PBE0-D3(BJ)": 5.4, "r²SCAN-D4": 5.6}, "agreement": "The 3 methods agree in sign, and span 2.2, or 65% of ωB97M-V's value. They share the structures and the model of the water, whose errors aren't in that spread."}, {"model": "with no outer waters", "equation": "[Zr(C₅H₇O₂)(OH)₃(H₂O)] + C₅H₈O₂ ⇌ [Zr(C₅H₇O₂)₂(OH)₂] + 2 H₂O", "known_error": "We found too few measured constants of this sort to check it. As a rough guide, this is the check of our binding constants. Against 553 binding constants that were measured, or follow from measured constants, ωB97M-V's values with no outer waters were 9.3 powers of ten off on average (185% of their mean size), with a mean error of +9.3.", "log₁₀ K of exchange": {"ωB97M-V": 5.1, "PBE0-D3(BJ)": 6.9, "r²SCAN-D4": 7.5, "LC-ωPBE-D3(BJ)": 4.3}, "agreement": "The 4 methods agree in sign, and span 3.2, or 63% of ωB97M-V's value. They share the structures and the model of the water, whose errors aren't in that spread.", "in_another_continuum": {"ωB97M-V in C-PCM": 6.2}}], "free_energy's_parts_kJ_per_mol": {"ωB97M-V energy in a vacuum": -74.9, "ωB97M-V SMD solvation": 42.9, "B3LYP-D4 nuclear motion, with spin and symmetry": 2.9, "total with no outer waters": -29.0, "ωB97M-V change to the model with outer waters": 9.8, "total with 12 outer waters": -19.2}, "species": [{"species": "[Zr(C₅H₇O₂)(OH)₃(H₂O)]", "spin": "singlet", "coordination_number": 6, "shape": "distorted octahedral", "opposite_each_other": ["H₂O and OH", "OH and carbonyl O of C₅H₇O₂", "OH and carbonyl O of C₅H₇O₂"], "bonds_to_the_centre": [{"donor": "carbonyl O of C₅H₇O₂", "B3LYP-D4_lengths_Å": [2.174, 2.181], "ωB97M-V_bond_orders": [0.44, 0.43]}, {"donor": "OH", "B3LYP-D4_lengths_Å": [2.01, 2.011, 2.015], "ωB97M-V_bond_orders": [0.85, 0.84, 0.83]}, {"donor": "H₂O", "B3LYP-D4_lengths_Å": [2.377], "ωB97M-V_bond_orders": [0.26]}], "ωB97M-V_charges_e": {"Zr": 1.7, "C₅H₇O₂": -0.43, "OH, on average": -0.48, "H₂O": 0.16}, "most_positive_proton": {"on": "O", "ωB97M-V_charge_e": 0.435, "B3LYP-D4_bond_length_Å": 0.971}, "ωB97M-V_levels_eV": {"highest filled": -9.061, "lowest empty": 0.421}, "ωB97M-V_dipole_D": 12.25, "ωB97M-V_SMD_solvation_energy_kJ_per_mol": -130.0, "B3LYP-D4_zero_point_energy_kJ_per_mol": 448.3, "symmetry_number": 1, "searched": {"relaxations by the learned potential": 660, "constitutions ranked by DFT": 66, "forms that DFT began to relax": 10}, "other_forms": [{"form": "[Zr(C₅H₇O₂)(OH)₃]", "spin": "singlet", "shape": "trigonal bipyramidal", "donors": {"carbonyl O of C₅H₇O₂": 2, "OH": 3}, "free_energy_above_it_with_no_outer_waters_kJ_per_mol": {"ωB97M-V": 20.5, "PBE0-D3(BJ)": 13.0, "r²SCAN-D4": 19.7, "LC-ωPBE-D3(BJ)": 16.3}}], "its_clusters_with_outer_waters": [{"hydrogen_bonds_given_to_the_outer_waters": 5, "hydrogen_bonds_taken_from_them": 6, "ωB97M-V_charge_on_them_e": -0.06, "B3LYP-D4_bonds_to_the_centre_Å": {"carbonyl O of C₅H₇O₂": [2.176, 2.222], "OH": [2.009, 2.012, 2.049], "H₂O": [2.291]}, "ωB97M-V_chemical_potential_less_that_with_no_outer_waters_kJ_per_mol": -8.3}]}, {"species": "C₅H₈O₂", "spin": "singlet", "the_ligands'_movable_protons_are_on": {"C": 1}, "ωB97M-V_most_negative_donor's_charge_e": -0.54, "ωB97M-V_levels_eV": {"highest filled": -9.901, "lowest empty": 1.082}, "ωB97M-V_dipole_D": 7.4, "ωB97M-V_SMD_solvation_energy_kJ_per_mol": -44.2, "B3LYP-D4_zero_point_energy_kJ_per_mol": 316.0, "symmetry_number": 1, "searched": {"relaxations by the learned potential": 352, "constitutions ranked by DFT": 4, "forms that DFT began to relax": 10}, "other_forms": [{"form": "C₅H₈O₂", "spin": "singlet", "the_ligands'_movable_protons_are_on": {"carbonyl O": 1}, "conformation": "closed by a hydrogen bond from an acidic OH to another of its oxygens", "free_energy_above_it_with_no_outer_waters_kJ_per_mol": {"ωB97M-V": 3.9, "PBE0-D3(BJ)": -8.3, "r²SCAN-D4": -13.5, "LC-ωPBE-D3(BJ)": 9.0}}], "forms_compared_with_outer_waters": {"about": "Each is from its own search, and as DFT left it. Their free energies are by ωB97M-V and the learned potential's vibrations, and are unsure by about 10 kJ/mol. ", "forms": [{"form": "C₅H₈O₂", "spin": "singlet", "the_ligands'_movable_protons_are_on": {"C": 1}, "free_energy_kJ_per_mol": 0}, {"form": "C₅H₈O₂", "spin": "singlet", "the_ligands'_movable_protons_are_on": {"carbonyl O": 1}, "conformation": "closed by a hydrogen bond from an acidic OH to another of its oxygens", "free_energy_kJ_per_mol": 12}]}, "its_clusters_with_outer_waters": [{"hydrogen_bonds_given_to_the_outer_waters": 0, "hydrogen_bonds_taken_from_them": 3, "ωB97M-V_charge_on_them_e": -0.15, "ωB97M-V_chemical_potential_less_that_with_no_outer_waters_kJ_per_mol": 18.3}, {"hydrogen_bonds_given_to_the_outer_waters": 0, "hydrogen_bonds_taken_from_them": 4, "ωB97M-V_charge_on_them_e": -0.21, "ωB97M-V_chemical_potential_less_that_with_no_outer_waters_kJ_per_mol": 12.7}, {"hydrogen_bonds_given_to_the_outer_waters": 0, "hydrogen_bonds_taken_from_them": 4, "ωB97M-V_charge_on_them_e": -0.19, "ωB97M-V_chemical_potential_less_that_with_no_outer_waters_kJ_per_mol": 14.8}]}, {"species": "[Zr(C₅H₇O₂)₂(OH)₂]", "spin": "singlet", "coordination_number": 6, "shape": "distorted octahedral", "opposite_each_other": ["OH and carbonyl O of C₅H₇O₂", "OH and carbonyl O of C₅H₇O₂", "carbonyl O of C₅H₇O₂ and carbonyl O of C₅H₇O₂"], "bonds_to_the_centre": [{"donor": "carbonyl O of C₅H₇O₂", "B3LYP-D4_lengths_Å": [2.133, 2.136, 2.19, 2.193], "ωB97M-V_bond_orders": [0.5, 0.5, 0.42, 0.41]}, {"donor": "OH", "B3LYP-D4_lengths_Å": [1.996, 1.996], "ωB97M-V_bond_orders": [0.89, 0.89]}], "ωB97M-V_charges_e": {"Zr": 1.7, "C₅H₇O₂, on average": -0.4, "OH, on average": -0.45}, "most_positive_proton": {"on": "O", "ωB97M-V_charge_e": 0.4, "B3LYP-D4_bond_length_Å": 0.966}, "ωB97M-V_levels_eV": {"highest filled": -9.049, "lowest empty": 0.263}, "ωB97M-V_dipole_D": 9.23, "ωB97M-V_SMD_solvation_energy_kJ_per_mol": -69.7, "B3LYP-D4_zero_point_energy_kJ_per_mol": 646.4, "symmetry_number": 1.0, "searched": {"relaxations by the learned potential": 308, "constitutions ranked by DFT": 32, "forms that DFT began to relax": 8}, "other_forms": [{"form": "[Zr(C₅H₇O₂)₂(OH)₂(H₂O)]", "spin": "singlet", "shape": "pentagonal bipyramidal", "donors": {"carbonyl O of C₅H₇O₂": 4, "OH": 2, "H₂O": 1}, "free_energy_above_it_with_no_outer_waters_kJ_per_mol": {"ωB97M-V": 14.3, "PBE0-D3(BJ)": 21.7, "r²SCAN-D4": 15.6, "LC-ωPBE-D3(BJ)": 20.5}}], "B3LYP-D4_harmonic_wavenumbers_cm⁻¹": "16 33 39 50 68 86 89 105 108 110 115 142 159 160 164 166 188 196 213 217 232 248 250 258 261 283 311 418 422 427 438 546 548 565 570 571 584 666 672 674 676 817 819 962 963 963 965 1025 1025 1026 1026 1036 1036 1043 1048 1209 1209 1299 1302 1349 1350 1357 1358 1368 1370 1420 1420 1420 1421 1432 1434 1438 1440 1556 1558 1588 1602 3034 3034 3034 3034 3108 3108 3109 3109 3159 3160 3160 3160 3226 3227 3850 3852", "B3LYP-D4_atoms_Å": "Zr 0.000 0.000 0.000; C -2.330 -3.766 0.696; C -2.165 -2.318 0.345; O -0.950 -1.887 0.300; C -3.280 -1.515 0.078; C -3.202 -0.165 -0.319; C -4.450 0.604 -0.639; O -2.097 0.467 -0.438; H -1.864 -3.956 1.678; H -3.383 -4.071 0.724; H -1.788 -4.380 -0.042; H -4.266 -1.972 0.146; H -4.508 1.484 0.023; H -5.357 -0.002 -0.524; H -4.387 0.982 -1.673; C 0.204 4.463 0.361; C -0.101 3.075 0.839; O 0.272 2.118 0.058; C -0.743 2.866 2.065; C -0.993 1.592 2.614; C -1.627 1.460 3.967; O -0.696 0.502 2.015; H -0.137 5.231 1.066; H 1.291 4.561 0.205; H -0.277 4.621 -0.619; H -1.023 3.740 2.651; H -0.966 0.868 4.621; H -1.830 2.433 4.432; H -2.570 0.897 3.866; O 0.428 -0.061 -1.948; O 1.732 -0.676 0.726; H 0.072 0.325 -2.759; H 2.050 -1.036 1.565", "forms_compared_with_outer_waters": {"about": "Each is from its own search, and as DFT left it. Their free energies are by ωB97M-V and the learned potential's vibrations, and are unsure by about 10 kJ/mol. ", "forms": [{"form": "[Zr(C₅H₇O₂)₂(OH)₂]", "spin": "singlet", "shape": "octahedral", "donors": {"carbonyl O of C₅H₇O₂": 4, "OH": 2}, "free_energy_kJ_per_mol": 0}, {"form": "[Zr(C₅H₇O₂)₂(OH)₂(H₂O)]", "spin": "singlet", "shape": "pentagonal bipyramidal", "donors": {"carbonyl O of C₅H₇O₂": 4, "OH": 2, "H₂O": 1}, "free_energy_kJ_per_mol": 0}]}, "its_clusters_with_outer_waters": [{"hydrogen_bonds_given_to_the_outer_waters": 2, "hydrogen_bonds_taken_from_them": 6, "ωB97M-V_charge_on_them_e": -0.19, "B3LYP-D4_bonds_to_the_centre_Å": {"carbonyl O of C₅H₇O₂": [2.131, 2.145, 2.163, 2.236], "OH": [1.966, 2.035]}, "ωB97M-V_chemical_potential_less_that_with_no_outer_waters_kJ_per_mol": -1.3}], "the_first_cluster's_B3LYP-D4_atoms_Å": "Zr 0.000 0.000 0.000; C -1.804 -3.933 1.184; C -1.827 -2.486 0.795; O -0.706 -1.983 0.410; C -3.023 -1.752 0.857; C -3.145 -0.415 0.450; C -4.475 0.273 0.460; O -2.144 0.282 0.038; H -1.153 -4.051 2.066; H -2.804 -4.318 1.415; H -1.353 -4.523 0.370; H -3.921 -2.268 1.190; H -4.409 1.180 1.084; H -5.275 -0.376 0.834; H -4.717 0.604 -0.563; C 0.543 4.403 0.652; C 0.236 3.001 1.077; O 0.369 2.093 0.163; C -0.147 2.720 2.390; C -0.366 1.421 2.901; C -0.693 1.234 4.352; O -0.266 0.365 2.190; H 0.340 5.131 1.447; H 1.606 4.465 0.364; H -0.048 4.652 -0.245; H -0.247 3.558 3.078; H 0.159 0.736 4.844; H -0.894 2.185 4.860; H -1.560 0.562 4.449; O 0.129 0.021 -1.962; O 1.870 -0.650 0.470; H 0.797 0.242 -2.648; H 1.974 -1.503 0.932; O 4.331 -0.718 -0.609; H 3.381 -0.680 -0.322; H 4.627 0.213 -0.478; O 0.950 -1.832 3.627; H 1.870 -1.493 3.744; H 0.480 -1.117 3.151; O -2.579 2.855 -1.064; H -2.439 1.969 -0.668; H -1.684 3.212 -1.160; O 6.405 -4.552 1.492; H 6.768 -4.568 2.390; H 5.713 -3.848 1.514; O 4.173 -1.088 -3.293; H 4.261 -1.005 -2.306; H 3.910 -2.008 -3.448; O 4.622 2.019 -0.112; H 3.893 2.275 -0.728; H 4.157 1.858 0.739; O 2.170 0.684 -3.685; H 2.066 0.893 -4.626; H 2.900 0.012 -3.625; O 3.098 1.202 2.098; H 2.454 1.843 2.436; H 2.579 0.582 1.525; O 1.771 -3.388 1.546; H 1.401 -2.931 2.345; H 1.043 -3.365 0.903; O 2.461 2.651 -1.741; H 1.703 2.470 -1.151; H 2.380 1.988 -2.463; O 3.612 -0.998 3.735; H 3.987 -1.572 3.030; H 3.491 -0.134 3.281; O 4.465 -2.591 1.528; H 3.559 -2.958 1.420; H 4.557 -1.939 0.797"}], "run_times": ["a search by a learned potential (OrbMol-v2, with a cheap continuum), with single points by B3LYP-D4 in C-PCM water in PySCF (33 atoms): 342 s on 16 vCPUs (Intel Xeon).", "relaxation of the likeliest forms by B3LYP-D4 in C-PCM water, in PySCF, 2 runs (30 to 39 atoms): 766 to 1,194 s each on 16 vCPUs (Intel Xeon).", "a search by a learned potential (OrbMol-v2, with a cheap continuum), with single points and forces by B3LYP-D4 in C-PCM water in PySCF, 3 runs (30 to 45 atoms): 427 to 1,875 s each on 16 vCPUs (AMD EPYC, Intel Xeon).", "relaxation of the likeliest forms by B3LYP-D4 in C-PCM water, in PySCF (21 atoms): 84 s on 8 vCPUs (Intel Xeon).", "a search by a learned potential (OrbMol-v2, with a cheap continuum), with single points by B3LYP-D4 in C-PCM water in PySCF, 2 runs (3 to 15 atoms): 18 to 187 s each on 8 vCPUs (AMD EPYC).", "relaxation of the likeliest forms by B3LYP-D4 in C-PCM water, in PySCF, 3 runs (3 to 15 atoms): 17 to 230 s each on 4 vCPUs (AMD EPYC).", "vibrations by B3LYP-D4 in C-PCM water, in PySCF, 3 runs (3 to 15 atoms): 5 to 261 s each on 4 vCPUs (AMD EPYC).", "def2-TZVPD single points in PySCF, in four functionals in SMD water, and in ωB97M-V also in C-PCM and a vacuum, 11 runs (3 to 24 atoms): 11 to 1,190 s each on 4 vCPUs (AMD EPYC, Intel Xeon).", "vibrations by B3LYP-D4 in C-PCM water, in PySCF, 2 runs (21 to 24 atoms): 502 to 875 s each on 16 vCPUs (AMD EPYC).", "a search for forms with more bound waters by a learned potential (OrbMol-v2, with a cheap continuum), with single points by B3LYP-D4 in C-PCM water in PySCF, 2 runs (30 to 39 atoms): 148 to 164 s each on 8 vCPUs (AMD EPYC, Intel Xeon).", "a search of outer waters by a learned potential (OrbMol-v2, with a cheap continuum), 9 runs (51 to 72 atoms): 573 to 2,012 s each on 32 vCPUs (AMD EPYC, Intel Xeon).", "relaxation with outer waters by B3LYP-D4 in C-PCM water, in PySCF, 8 runs (51 to 60 atoms): 490 to 1,736 s each on 16 vCPUs (AMD EPYC, Intel Xeon).", "a search of outer waters by a learned potential (OrbMol-v2, with a cheap continuum), with a closed-shell stand-in for the centre, 3 runs (60 to 72 atoms): 1,430 to 2,559 s each on 32 vCPUs (AMD EPYC, Intel Xeon).", "vibrations with outer waters by B3LYP-D4 in C-PCM water, in PySCF, 14 runs (51 to 69 atoms): 1,155 to 7,277 s each on 32 vCPUs (AMD EPYC, Intel Xeon).", "def2-TZVPD single points in PySCF, in three functionals in SMD water (60 atoms): 1,438 s on 32 vCPUs (AMD EPYC).", "a search by a learned potential (OrbMol-v2, with a cheap continuum), with single points and forces by B3LYP-D4 in C-PCM water in PySCF (15 atoms): 188 s on 8 vCPUs (AMD EPYC).", "def2-TZVPD single points in PySCF, in three functionals in SMD water, 6 runs (51 atoms): 824 to 1,253 s each on 16 vCPUs (AMD EPYC).", "def2-TZVPD single points in PySCF, in four functionals in SMD water, and in ωB97M-V also in C-PCM and a vacuum, 4 runs (33 to 36 atoms): 1,507 to 1,879 s each on 8 vCPUs (AMD EPYC, Intel Xeon).", "vibrations by B3LYP-D4 in C-PCM water, in PySCF, 2 runs (33 to 36 atoms): 956 to 1,636 s each on 32 vCPUs (AMD EPYC).", "relaxation with outer waters by B3LYP-D4 in C-PCM water, in PySCF, 4 runs (69 to 72 atoms): 1,293 to 2,037 s each on 32 vCPUs (AMD EPYC).", "def2-TZVPD single points in PySCF, in three functionals in SMD water, 2 runs (69 to 72 atoms): 1,497 to 1,532 s each on 60 vCPUs (AMD EPYC)."]}